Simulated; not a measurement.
{"film": "amorphous In–Ga oxide (In:Ga = 2:1)", "defect": "an oxygen vacancy", "method": "Plane-wave PAW DFT in VASP 6.6.1, with the potentials In_d, Ga_d_GW, Zn, O and H, at 450 eV, in a periodic amorphous cell of about 72 metal atoms, made self-consistent at the one k-point (¼, ¼, ¼). Each run begins with a rough one in PBEsol, which in a charged cell gives a BRMIX warning, as it starts from neutral atoms. Every run is a single point at a structure that r²SCAN relaxed in our DFT code, in a cell that a learned potential had quenched. A defect's structure is a minimum from a search about one site. It needn't be the lowest there, nor its charge the stable one. The cell has one defect for about 100 O, and a uniform background cancels any charge. Its O are matched to the perfect film's by the least movement, which also names any vacant site, and a distance from the defect is from the nearest of that site and its H. r²SCAN and LAK are meta-GGAs, and HSE06 is a screened hybrid. A shift is a core electron's binding energy, as XPS sees it, less its element's mean in the perfect cell. An initial-state shift has no hole, and is that of the depth of r²SCAN's 1s level, for the metals too. A shift with the hole comes from the cost in total energy of taking an electron from one atom's O 1s, In 3d, Ga 2p or Zn 2p shell and out of the cell, while the valence electrons relax, without spin, and the atoms and the other core electrons are held. That cost less the 1s level's depth is set against its mean over eight O, or two atoms of that metal, drawn at random from the perfect cell, and the difference is added to the initial-state shift. A defect's cell is aligned with the perfect one on the levels of the half of the atoms that lie furthest from the defect. The atoms described are any hydroxyl's O, the nearest metal to any H on metal and, where electrons are trapped, the nearby metal or pair of metals whose spheres gain most s electrons in r²SCAN. Beside an H, those must also match the metals that hold the electrons in our DFT code. If that leaves no O or no metal, the most changed one is added, which is that within 4 Å whose 1s level the defect moves most, up or down. In, Ga and Zn count as bonded to O within 2.65, 2.35 and 2.5 Å, and to H within 2.45, 2.2 and 2.25, and H to O within 1.3.", "film's_making": "The film is modelled by 8 cubic, periodic and stoichiometric cells of 180 atoms, with no surface and no hydrogen of their own. A learned potential cooled each from a melt, at 10 K/ps from 1,900 to 700 K, at no pressure. r²SCAN relaxed the cells to zero pressure, though a cube keeps a shear stress of about 1 GPa, and aged them: it put a vacancy (neutral, and +2) or a proton at each O, or a hydride beside each metal atom, relaxed, undid that and relaxed again, and kept any form that was over 0.04 eV lower with no O–O or metal–metal bond. A wider search can still find lower ones. A sputtered or ALD film isn't made so, and its structure may differ.", "known_errors": "An initial-state shift can have the wrong sign beside a defect: in our first 450 or so defects, r²SCAN's hole added 0.4 to 1.0 eV at a hydroxyl, and took 0.3 to 1.0 eV from a metal with trapped electrons, 0.2 ± 0.1 from a hydride's metal and 0.1 ± 0.2 from an O beside a vacancy. Beside a charged defect that was alone, with no free carriers, the shifts would be roughly 0.2 eV higher for each positive charge and lower for each negative one, which can be 100% of them, and that isn't added. The few drawn atoms leave the zero of the shifts with a hole unsure by about 0.04 eV, or 8% of a shift of 0.5 eV. In five defects' cells, a cutoff of 600 eV or four k-points moved r²SCAN's shifts by at most 0.01 eV, or 2% of their mean size. Between gases, such shifts were within about 5% of those of PySCF with all electrons, though each metal had only two or three gases. No larger cell was tried, and no second code has repeated a film.", "lab_check": "Against hydroxyls' measured O 1s shifts in eight crystalline hydroxides and oxyhydroxides, r²SCAN's were 14% (0.16 eV) off on average, mostly too small, which passes our bar of 25%. LAK's and HSE06's were 12% off. In amorphous InGaZnO₄, ZnGa₂O₄ and ZnAl₂O₄, seven separations of O 1s from a metal's line, less the same in that metal's own oxide, were 92% (0.23 eV) off in r²SCAN, which misses that bar, though the sources themselves scatter by 0.1 to 0.3 eV. The shifts of metal–metal bonds in GaSe and InSe had the right sign and were 33% too small, but are too few for a test. No shift at a vacancy or a hydride was checked.", "series": "XPS shifts: oxygen vacancies in amorphous In–Ga oxide (In:Ga = 2:1)", "cell": {"name": "cell 7, site 137", "atoms_with_no_defect": "In48 Ga24 O108", "side_Å": 13.21, "film's_density_g/cm³": 6.44}, "charge": "+2", "metals_about_the_vacant_site_in_the_perfect_film": "In4", "atoms_within_4_Å_of_the_defect_or_described_below,_by_their_numbers_in_this_cell,_xyz_in_Å": "the vacant site: 0.00 0.00 0.00; In 37: -1.04 -1.33 0.61; O 164: 1.01 -1.85 0.85; In 24: -0.04 1.77 -1.49; O 156: -2.31 0.38 0.37; O 119: 1.49 0.73 1.77; O 128: -0.70 -1.78 -1.59; In 28: 1.49 -1.58 -1.27; O 114: 1.17 0.38 -2.36; In 16: -0.32 1.75 2.10; O 93: -0.64 2.73 0.17; O 178: -1.21 -0.20 2.60; O 74: -2.03 0.92 -2.27; O 152: 3.12 -0.45 -0.74; Ga 60: -1.70 -0.81 -2.91; In 5: 1.91 -1.00 2.89; Ga 51: -3.35 1.10 -0.97; O 149: 1.85 2.99 -1.27; O 143: -1.71 -2.91 1.77; In 13: 3.25 1.42 -1.61; Ga 68: 2.68 2.16 1.91", "about_this_form": ["A wider search in r²SCAN has since found a lower form at this site and charge.", "The film doesn't go back once this defect is undone, so its changes include a lasting rearrangement."], "atoms": [{"line": "O 1s of atom 178", "is": "the most changed O within 4 Å", "neighbours_(and_how_many_O_each_metal_has)": "In at 2.09 Å (6 O), In at 2.19 Å (6 O), In at 2.20 Å (6 O), In at 2.30 Å (5 O)", "from_the_defect_Å": 2.88, "in_the_perfect_film": "In at 2.07 Å (6 O), In at 2.09 Å (6 O), In at 2.13 Å (6 O)", "moved_from_there_Å": 0.43, "initial-state_shift_in_r²SCAN_eV": 0.37, "of_which_the_change_from_the_perfect_film_eV": 0.78, "shift_with_the_hole_eV": {"r²SCAN": 0.26, "LAK": 0.26, "HSE06": 0.28}}, {"line": "Ga 2p of atom 51", "is": "the most changed metal within 4 Å", "neighbours": "O at 1.80, 1.84, 1.86 and 1.94 Å; nearest metal In at 3.11 Å", "from_the_defect_Å": 3.66, "in_the_perfect_film": "O at 1.82, 1.82, 1.84 and 1.92 Å; nearest metal In at 3.14 Å", "moved_from_there_Å": 0.24, "initial-state_shift_in_r²SCAN_eV": 0.28, "of_which_the_change_from_the_perfect_film_eV": 0.45, "shift_with_the_hole_eV": {"r²SCAN": 0.25, "LAK": 0.25, "HSE06": 0.28}}], "other_atoms_within_4_Å": {"columns": "the atom (and its neighbours), its distance from the defect in Å, its initial-state shift in r²SCAN, and the change in that from the perfect film, in eV", "rows": ["In 37 (5 O, was 6 O) 1.80 0.77 0.27", "O 164 (In4, was In3Ga) 2.27 -0.16 -0.23", "In 24 (5 O, was 6 O) 2.31 0.34 0.41", "O 156 (In2Ga) 2.37 0.29 0.65", "O 119 (In2Ga) 2.43 -0.33 0.32", "O 128 (In3Ga) 2.49 0.93 0.32", "In 28 (6 O, was 7 O) 2.51 -0.18 -0.22", "O 114 (In4, was In4Ga) 2.66 0.10 0.53", "In 16 (6 O) 2.75 0.09 0.16", "O 93 (In4) 2.81 0.49 0.40", "O 74 (In2Ga2) 3.18 0.52 0.46", "O 152 (In3) 3.24 -0.74 -0.16", "Ga 60 (4 O) 3.47 0.04 0.12", "In 5 (6 O) 3.61 -0.28 0.06", "O 149 (In3Ga) 3.74 0.27 0.00", "O 143 (In3Ga) 3.81 0.48 -0.15", "In 13 (6 O) 3.89 0.18 -0.07", "Ga 68 (4 O) 3.94 -0.42 0.08"]}, "initial-state_shifts_in_r²SCAN_of_the_cell's_107_O": {"mean_change_from_the_perfect_film_of_the_11_within_4_Å_eV": 0.27, "greatest_eV": {"here": 0.98, "at_the_same_sites_in_the_perfect_film": 0.89}, "number_over_+0.8_eV": {"here": 6, "at_the_same_sites_in_the_perfect_film": 3}}, "rough_addition_to_the_shifts_beside_the_defect_if_it_were_alone,_with_no_background_or_free_carriers,_as_a_point_charge_in_the_film's_calculated_static_permittivity_eV": 0.34, "mean_seconds_for_one_hole_on_16_vCPUs,_with_the_last_two_starting_from_r²SCAN's_orbitals": {"the start in PBEsol": 226, "r²SCAN": 363, "LAK": 514, "HSE06": 2278}, "run_times": ["r²SCAN ground state, with core levels and field gradients, in VASP, 2 runs (179 to 180 atoms): 673 to 745 s each on 16 vCPUs (AMD EPYC).", "single points with a core hole in r²SCAN, then LAK, then HSE06, in VASP, 2 runs (179 atoms): 3,284 to 3,479 s each on 16 vCPUs (Intel Xeon).", "LAK ground state, with core levels and field gradients, in VASP (179 atoms): 883 s on 16 vCPUs (AMD EPYC).", "HSE06 ground state, with core levels and field gradients, in VASP (179 atoms): 3,110 s on 16 vCPUs (Intel Xeon)."]}